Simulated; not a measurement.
{"step": "Si(CH3)2(OC(CF3)(CHC(CF3)(O)))* → Si(CH3)(OC(CF3)(CHC(CF3)(O)))* + CH3*", "face": "Cu(111)", "about": "Part of a network of reactions for the thermal atomic layer deposition of Cu on itself. The slab was cut from the crystal at rev-vdW-DF2's lattice (a = 3.608 Å), and is 6.2 Å thick, with its lowest 50% of atoms held. In rev-vdW-DF2's tests of this slab with Cl, CO and an adatom, a finer k-mesh than the energies' moved an energy of adsorption by up to 0.02 eV (1.4%), a wider cell (where the site was the same) by 0.03 eV (2.2%), and more held layers by 0.04 eV (3.0%), where the percentages are of those energies' mean size.", "method": "Plane-wave PAW DFT in our DFT code. rev-vdW-DF2 made the structures and vibrations, from starts that learned potentials proposed, and r²SCAN+rVV10, optB88-vdW and RPBE are single points on those structures. optB88-vdW is close kin to rev-vdW-DF2, so their agreement shows little, and RPBE has no dispersion, so it binds large fragments too weakly. A star marks what is adsorbed. Each fragment is alone in its cell on a clean face, where a film that grows is crowded and rough. Energies are electronic, with no zero-point energy unless they say so. The slab is Cu100, with its lowest 50 atoms held, in a cell of 1.41 nm² by 25 Å, with a dipole correction. Its k-mesh is 2×2 shifted for structures and 3×3 shifted for energies, which are extrapolated from a Gaussian smearing of 0.2 eV. Each energy had a search for lower electronic states. rev-vdW-DF2's also tested for a magnet, and the other methods have spin only where it found one. Wavenumbers are with the slab held still, so by the reduced mass the stretch of a bond to one of its atoms is too low, by up to about half where that atom is much the lighter. Reactants and products are each at their lowest found, and apart, from runs that aren't among those timed here. Atoms count as bonded within 1.22 times the sum of their covalent radii plus 0.1 Å, and hollows of different stacking aren't told apart.", "search": "The learned potential PET-MAD began 18 scans and 40 guesses with the bonds half made, and refined the lowest, which it also tried at 24 other places. Another learned potential climbed from 32 copies of the lowest tops. DFT tried 2 of the lowest paths, and a lower one may exist. Moves between sites and conformers are taken to be faster than the step. One calculator jumped between all these structures, which is the likely cause of any warning on its trajectory's energy.", "known_errors": ["Against 15 barriers of small molecules on Ru, Rh, Ir and NiAl, derived from measurements (three are those of functionals that match molecular beams, one of them RPBE), the mean absolute error was 0.41 eV (46% of the mean size) in rev-vdW-DF2, 0.50 (55%) in r²SCAN+rVV10, 0.35 (39%) in optB88-vdW and 0.16 (18%) in RPBE. On average rev-vdW-DF2 put the 7 from the gas 0.56 eV (77%) too low, the 5 splittings on the surface 0.29 eV (31%) too low and the 3 recombinations 0.28 eV (22%) too high. In rev-vdW-DF2, 29 differences between them of over 0.2 eV (0.87 on average) were 58% off, and 86% had the right sign. So rev-vdW-DF2 missed our pass mark (0.2 eV and 25%, with differences under 50% off and 85% right in sign). RPBE met it. Trends between faces are barely tested. No measured case had a halogen, a precursor or a large ligand, or was on Mo or a silicide.", "A random 162 steps were searched again on PET-MAD alone, about three times as hard and from another seed. In rev-vdW-DF2 its top was over 0.1 eV lower (about 14% of a typical barrier) in 24, and that much higher in 11. Only 10 of the lower ones were converged saddles that lead to the products, and those were at most 0.5 eV lower.", "As a test of the program alone, VASP made r²SCAN+rVV10 single points on the same structures for 1099 steps of smaller fragments without spin. Its barriers differed from our DFT code's by a mean 0.004 eV (0.6% of their mean size), and by at most 0.03."], "outcome": "The top is a saddle that was converged on DFT's forces, with a negative curvature along its mode. DFT relaxations from its two sides gave the structures before and after it. Those could stop at 0.05 eV/Å, so either may be a shelf and no true minimum.", "top_above_the_reactants_eV": {"rev-vdW-DF2": 1.05, "r²SCAN+rVV10": 1.01, "optB88-vdW": 1.13, "RPBE": 1.19, "range": "0.18 eV, 16% of their mean size (0.12 eV without RPBE)"}, "reaction_energy_eV": {"rev-vdW-DF2": 0.75, "r²SCAN+rVV10": 0.65, "optB88-vdW": 0.87, "RPBE": 0.82, "range": "0.22 eV, 28% of their mean size (0.22 eV without RPBE)", "signs": "agree"}, "rates": {"about": "By transition-state theory, at kT/h over the highest in free energy of the top and the two sides, with no tunnelling, diffusion or count of equivalent paths. Where two fragments meet, a constant is per site, and is to be multiplied by both coverages. The adsorbate's atoms vibrate harmonically on a rigid slab, with imaginary modes and those under 50 cm⁻¹ raised to that, which understates the entropy of what is loosely bound.", "°C": [200, 300, 400], "forward": {"rev-vdW-DF2_zero_point_change_to_the_top_eV": -0.06, "rev-vdW-DF2_prefactor_over_the_top_at_300_°C_per_s": "4.8e+12", "log10_rate_constant_per_s": {"rev-vdW-DF2": [2.1, 4.0, 5.3], "r²SCAN+rVV10": [2.5, 4.3, 5.6], "optB88-vdW": [1.3, 3.3, 4.8], "RPBE": [0.6, 2.8, 4.3], "range": [1.9, 1.5, 1.3], "range_without_RPBE": [1.2, 1.0, 0.8]}}, "backward": {"rev-vdW-DF2_zero_point_change_to_the_top_eV": 0.0, "rev-vdW-DF2_prefactor_over_the_top_at_300_°C_per_s": "2.9e+12", "log10_rate_constant_per_s": {"rev-vdW-DF2": [9.3, 9.8, 10.2], "r²SCAN+rVV10": [8.6, 9.3, 9.8], "optB88-vdW": [9.7, 10.2, 10.5], "RPBE": [8.5, 9.2, 9.7], "range": [1.2, 1.0, 0.8], "range_without_RPBE": [1.1, 0.9, 0.7]}}}, "in_rev-vdW-DF2": {"apart": {"Si(CH3)2(OC(CF3)(CHC(CF3)(O)))*": "Si to 2 Cu; C to 1 Cu (×2); O to 2 Cu", "CH3*": "C to 3 Cu", "Si(CH3)(OC(CF3)(CHC(CF3)(O)))*": "Si to 3 Cu; C to 1 Cu (×3); O to 2 Cu"}, "along_the_path": {"before": {"eV_against_the_top_on_the_structures_mesh": -1.06, "parting_Si5–C6_Å": 1.89, "bonded": "Si to 2 Cu; C to 1 Cu (×2); O to 2 Cu"}, "top": {"eV_against_the_top_on_the_structures_mesh": 0.0, "parting_Si5–C6_Å": 3.13, "bonded": "Si to 2 Cu; C to 2 Cu; C to 1 Cu (×2); O to 2 Cu"}, "after": {"eV_against_the_top_on_the_structures_mesh": -0.36, "parting_Si5–C6_Å": 4.3, "bonded": "Si to 3 Cu; C to 3 Cu; C to 1 Cu (×3); O to 2 Cu"}}, "at_the_top": {"bonds_to_the_slab_Å": {"Si5–Cu(s)": [2.2, 2.51], "C6–Cu(s)": [2.15, 2.24], "C11–Cu(s)": [2.08], "C14–Cu(s)": [2.28], "O15–Cu(s)": [2.12, 2.15]}, "own_bonds_Å": {"C1–Si5": 1.87, "Si5–O10": 1.67, "O10–C11": 1.43, "C11–C12": 1.47, "C12–C14": 1.4, "C14–O15": 1.33, "C14–C16": 1.53, "C16–F17": 1.35, "C16–F18": 1.36, "C16–F19": 1.36, "C11–C20": 1.52, "C20–F21": 1.36, "C20–F22": 1.36, "C20–F23": 1.36}, "bader_charge_e": -0.91, "bader_charges_e": {"C1": -0.74, "Si5": 1.77, "C6": -0.34, "O10": -1.3, "C11": 0.37, "C12": -0.08, "C14": 0.6, "O15": -1.09, "C16": 1.73, "F17": -0.64, "F18": -0.65, "F19": -0.61, "C20": 1.7, "F21": -0.65, "F22": -0.62, "F23": -0.65}, "work_function_eV": {"clean": 5.04, "with_it": 4.96}, "d_band_centre_of_the_bonded_atoms_when_clean_eV": -2.45, "largest_move_of_a_slab_atom_Å": 0.29, "wavenumbers_cm-1": "93i 29 42 47 54 71 82 84 90 103 107 123 142 149 165 188 192 204 232 262 274 297 314 317 323 361 407 425 464 503 535 546 577 590 614 616 639 681 698 713 715 778 790 826 883 965 1025 1047 1059 1078 1090 1137 1165 1187 1210 1222 1316 1332 1372 1386 1390 1455 2771 2934 2947 3006 3011 3039 3081", "structure_Å": "C1 0.00 0.00 3.38; H2 -0.86 -0.55 3.81; H3 0.77 0.09 4.16; H4 -0.34 1.00 3.08; Si5 0.64 -0.98 1.93; C6 3.03 1.05 1.90; H7 2.73 2.02 2.31; H8 2.74 0.26 2.62; H9 4.15 1.02 1.97; O10 1.47 -2.21 2.69; C11 1.74 -3.52 2.19; C12 3.15 -3.91 2.33; H13 3.36 -4.89 2.75; C14 4.23 -3.04 2.22; O15 4.18 -1.80 1.73; C16 5.45 -3.35 3.08; F17 5.67 -4.68 3.22; F18 6.60 -2.79 2.62; F19 5.26 -2.85 4.33; C20 0.84 -4.44 3.02; F21 1.01 -5.76 2.71; F22 1.09 -4.33 4.35; F23 -0.48 -4.15 2.86; Cu(s) 1.68 0.60 0.28; Cu(s) 0.26 -1.60 -0.15; Cu(s) 4.17 0.69 0.01; Cu(s) 1.55 -3.83 0.15; Cu(s) 4.18 -3.95 0.13; Cu(s) 2.89 -1.59 0.01; Cu(s) 5.47 -1.58 0.05"}}, "notes": ["Whatever has over nine atoms other than H is in a wider cell than the rest. Each energy is taken against its own cell's clean slab."], "run_times": ["a search for a fragment's poses with the learned potential PET-MAD (123 atoms): 1,502 s on 16 vCPUs (AMD EPYC).", "a search for a step's saddles with the learned potential PET-MAD (123 atoms): 2,565 s on 16 vCPUs (AMD EPYC).", "rev-vdW-DF2 search for a saddle and its ends in our DFT code, with the learned potential PET-MAD choosing the steps (123 atoms): 1,512 s on 16 vCPUs (AMD EPYC).", "rev-vdW-DF2 relaxation of a slab in our DFT code (100 atoms): 52 s on 16 vCPUs (AMD EPYC).", "rev-vdW-DF2 single point on a slab in our DFT code, with a search for lower electronic states, 3 runs (100 to 123 atoms): 39 to 815 s each on 16 vCPUs (AMD EPYC, Intel Xeon).", "r²SCAN+rVV10 single point on a slab in our DFT code, with a search for lower electronic states, 2 runs (100 to 123 atoms): 264 to 426 s each on 16 vCPUs (AMD EPYC).", "optB88-vdW single point on a slab in our DFT code, with a search for lower electronic states, 2 runs (100 to 123 atoms): 138 to 194 s each on 16 vCPUs (AMD EPYC, Intel Xeon).", "RPBE single point on a slab in our DFT code, with a search for lower electronic states, 2 runs (100 to 123 atoms): 118 to 195 s each on 16 vCPUs (Intel Xeon).", "searches for saddles and their ends with a learned potential, and not DFT (123 atoms): 27 s on one shared H100.", "rev-vdW-DF2 force constants of an adsorbate by finite differences in our DFT code, 4 runs (123 atoms): 1,203 to 3,862 s each on 16 vCPUs (AMD EPYC, Intel Xeon)."]}